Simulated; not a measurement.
{"formula": "YScNi4", "space_group": "F-43m", "property": "Bader charges", "method": {"name": "r²SCAN, with Bader's analysis of the density", "program": "our DFT code", "known_error": "In our tests on over 100 crystals, our DFT code's and VASP's mean charges of an element differed by 0.01 e in the median, and by about 0.3 e at most, in perchlorates, where our DFT code's match a calculation with all the electrons."}, "notes": ["A Bader charge is not an oxidation state: in a salt it's usually smaller, and in an alloy it also counts how the atoms share the space.", "Our own script averages the atoms' charges, and gives any maximum of the density on a bond between two like atoms of a non-metal or metalloid to those atoms.", "Electrons between the atoms, as in an electride, count as an atom's unless the density has a maximum there."], "structure": {"cell": {"a": 6.989}, "sites": [["Y", "4a", 0, 0, 0], ["Sc", "4c", 0.25, 0.25, 0.25], ["Ni", "16e", 0.6242, 0.6242, 0.6242]], "relaxed_in": "r²SCAN", "starting_structure": "a calculated one from the Alexandria database"}, "values": {"mean_charges_e": {"Y": 1.49, "Sc": 1.48, "Ni": -0.74}, "mean_basin_volumes_Å3": {"Y": 14.1, "Sc": 11.1, "Ni": 15.0}}, "ground_state": {"method": "r²SCAN", "program": "our DFT code", "energy_above_hull_meV_per_atom": 13, "magnetic_order": "none"}, "run_times": {"this_property": ["Our DFT code, r²SCAN single point with Bader charges (6 atoms, 1,024 k-points): 10 s on 4 vCPUs (AMD EPYC)."]}}